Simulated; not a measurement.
{"formula": "Cs2ZnPo2", "space_group": "Ibam", "property": "Bader charges", "method": {"name": "r²SCAN+rVV10, with Bader's analysis of the density", "program": "our DFT code", "known_error": "In our tests on over 100 crystals, our DFT code's and VASP's mean charges of an element differed by 0.01 e in the median, and by about 0.3 e at most, in perchlorates, where our DFT code's match a calculation with all the electrons."}, "notes": ["A Bader charge is not an oxidation state: in a salt it's usually smaller, and in an alloy it also counts how the atoms share the space.", "Our own script averages the atoms' charges, and gives any maximum of the density on a bond between two like atoms of a non-metal or metalloid to those atoms.", "The values leave out spin–orbit coupling.", "The remaining notes are on the crystal's structure and ground state.", "Nearly all the compounds of Po from which the hull is built are copies of like elements' compounds, so a missing competing phase is likelier than usual.", "Without spin–orbit coupling, the gap in r²SCAN+rVV10 of a compound of Pb, Bi or Po can be far wider than the real one, as it is in PbTe and Bi₂Te₃.", "With spin–orbit coupling a gap in r²SCAN+rVV10 is usually too narrow, so it needn't be nearer the real one than the gap without."], "values": {"mean_charges_e": {"Cs": 0.74, "Zn": 0.44, "Po": -0.96}, "mean_basin_volumes_Å3": {"Cs": 43.1, "Zn": 17.6, "Po": 58.1}}, "structure": {"cell": {"a": 7.927, "b": 15.435, "c": 7.307}, "sites": [["Cs", "8j", 0.1786, 0.3576, 0], ["Zn", "4a", 0, 0, 0.25], ["Po", "8j", 0.1798, 0.1005, 0]], "relaxed_in": "r²SCAN+rVV10", "starting_structure": "a guess, made by putting other elements into another crystal's structure, with its cell estimated from like compounds, by learned potentials and a fit to DFT's volumes"}, "ground_state": {"method": "r²SCAN+rVV10", "program": "our DFT code", "energy_above_hull_meV_per_atom": 0, "magnetic_order": "none"}, "run_times": {"this_property": ["Our DFT code, r²SCAN+rVV10 single point with Bader charges (10 atoms, 96 k-points): 57 s on 4 vCPUs (Intel Xeon)."]}}